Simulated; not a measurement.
{"formula": "BaCu2Ge3O9·H2O", "space_group": "Cmcm", "property": "relaxed structure and formation energy", "method": {"name": "r²SCAN+U (U = 3 eV on Cu)", "program": "dft", "known_error": "On oxides, oxysalts and halides of mono- and divalent Cu in our tests, each left out of the fit of its elements' energies, it missed measured formation enthalpies by 0.02 eV per atom on average. Its competing phases and elements may have used one too. Put on one zero, their energies agreed within 0.13 meV per atom in nine of ten, but about one magnetic run in fifty ended in another state."}, "notes": ["A learned potential took the relaxation's first steps, and DFT finished it. No distortion of lower symmetry was looked for, except any that an order of spins or orbitals brings, so the crystal may be unstable against one.", "The hull is built from a list of measured and predicted phases of these elements, in the same method. Most of those were relaxed by a learned potential and then loosely by DFT, which in a few left the potential's cell as it was.", "The energies of the metals with a U, and of O₂, F₂ and Cl₂, each have a shift that is fitted to measured formation enthalpies.", "A label such as Ge1 counts that element's sites, in the structure's order.", "Our list of phases has no other structure of this formula, so none was compared.", "In our tests on ten oxides and oxychlorides of divalent Cu, the gap in r²SCAN with a U missed measured ones by 0.4 eV on average, and was from 1.0 too narrow to 0.4 too wide.", "r²SCAN+U can choose the wrong magnetic order, or give one to a crystal that really has none."], "caution": "Some of these results are doubtful; see the notes after them.", "structure": {"cell": {"a": 5.599, "b": 10.968, "c": 13.639}, "sites": [["Ba", "4c", 0, 0.1688, 0.25], ["Cu", "8d", 0.25, 0.25, 0], ["Ge", "4a", 0, 0, 0], ["Ge", "8f", 0, 0.4723, 0.1228], ["O", "4c", 0, 0.4489, 0.25], ["O", "4c", 0, 0.7594, 0.25], ["O", "8f", 0, 0.1521, 0.5569], ["O", "8f", 0, 0.3194, 0.0851], ["O", "16h", 0.2421, 0.0547, 0.0928], ["H", "8f", 0, 0.1896, 0.6905]], "relaxed_in": "r²SCAN+U (U = 3 eV on Cu)", "before_relaxation": {"source": "a calculated one from the Materials Project", "space_group": "Cmcm", "cell": {"a": 5.648, "b": 11.241, "c": 13.832}, "sites": [["Ba", "4c", 0, 0.1611, 0.25], ["Cu", "8d", 0.25, 0.25, 0], ["Ge", "4a", 0, 0, 0], ["Ge", "8f", 0, 0.4698, 0.1228], ["O", "4c", 0, 0.4589, 0.25], ["O", "4c", 0, 0.7538, 0.25], ["O", "8f", 0, 0.1536, 0.5549], ["O", "8f", 0, 0.3172, 0.0883], ["O", "16h", 0.2409, 0.0513, 0.0934], ["H", "8f", 0, 0.1956, 0.6907]]}}, "values": {"formation_energy_eV_per_atom": -1.753, "energy_above_hull_meV_per_atom": 0, "band_gap_eV": 2.12, "gap_is_direct": false, "least_direct_gap_eV": 2.71, "density_g_per_cm3": 5.11, "volume_Å3_per_atom": 11.63, "magnetic_order": "ferromagnetic", "kind_of_order_is_decided_in_this_method": false, "net_moment_μB_per_formula_unit": 2.0, "dimensions_of_bonding": 3, "is_polar": false, "nearest_neighbours_Å": {"O–H": 0.99, "Ge–O": 1.75, "Cu–O": 1.93, "Ba–O": 2.79}, "neighbours": {"Ba": "9 O at 2.79 to 3.07 Å [2 more O at 3.70 Å]", "Cu": "6 O (2 at 1.93, 2 at 1.97 and 2 at 2.49 Å) [CuO₆ octahedron, uneven bonds, angles 73 to 107°]", "Ge1": "6 O (2 at 1.84 and 4 at 1.95 Å) [GeO₆ octahedron]", "Ge2": "4 O at 1.75 Å [GeO₄ tetrahedron, angles 99 to 115°]", "O1": "2 Ge at 1.75 Å (163° apart) and 1 Ba at 3.07 Å", "O2": "2 H at 0.99 Å (111° apart) and 2 Ba at 2.97 Å (Ba–O–Ba 141°)", "O3": "1 Ge at 1.84 Å and 2 Cu at 1.93 Å", "O4": "1 Ge at 1.75 Å, 2 Cu at 1.97 Å and 1 Ba at 2.79 Å", "O5": "2 Ge at 1.75 and 1.95 Å (124° apart), 1 Cu at 2.49 Å and 1 Ba at 2.83 Å", "H": "1 O at 0.99 Å, facing 1 O at 1.87 Å (O–H···O 158°)"}, "shortest_distances_of_other_pairs_Å": {"Cu–Cu": 2.8, "Cu–Ge": 3.08, "Ge–Ge": 3.28, "Ba–Ge": 3.75, "Ba–Cu": 3.79}, "lowest_mixture_of_other_formulas": [{"formula": "BaGe4O9", "space_group": "P321", "share_of_atoms": 0.389, "formation_energy_eV_per_atom": -2.192, "structure_is_from": "the Materials Project"}, {"formula": "BaCu2Ge2O7", "space_group": "Pnma", "share_of_atoms": 0.333, "formation_energy_eV_per_atom": -1.85, "structure_is_from": "the Materials Project"}, {"formula": "H2O", "space_group": "Cmc2_1", "share_of_atoms": 0.167, "formation_energy_eV_per_atom": -1.094, "structure_is_from": "the Materials Project"}, {"formula": "CuO", "space_group": "C2/c", "share_of_atoms": 0.111, "formation_energy_eV_per_atom": -0.813, "structure_is_from": "the Materials Project"}], "energy_above_that_mixture_meV_per_atom": -11}, "notes_on_the_results": {"notes": ["Through its 9 O, Ba shares edges with 4 Cu and 4 Ge, and corners with 2 Ba and 4 Ge. Through its 6 O, Cu shares edges with 2 Ba, 2 Cu and 2 Ge, and corners with 4 Ge. Through its 6 O, Ge1 shares edges with 2 Ba and 4 Cu, and corners with 4 Ge (Ge–O–Ge 124°). Through its 4 O, Ge2 shares an edge with 1 Ba, and corners with 2 Ba, 4 Cu and 3 Ge (Ge–O–Ge 124 to 163°).", "The formation energy is relative to bcc Ba, Cu's fitted energy, diamond Ge, O₂'s fitted energy and H₂ molecules.", "The relaxed crystal is itself among the listed phases, one from the Materials Project, and the Materials Project or the COD lists a sample in its space group.", "The magnetic order is undecided, since the lowest states are too close to rank with confidence.", "Occupations of the d shells' natural orbitals, out of 1 for each spin, with U = 3 eV on Cu: Cu, majority 1.00 × 3, 0.99 × 2 and minority 1.00 × 3, 0.98, 0.33.", "The electrons with a U may settle in several states, and this is the lowest that a search found in this cell.", "The band gap runs from the top of the valence bands at Γ in the majority spin to the bottom of the conduction bands at the zone-boundary point k = (0.5, 0.5, 0) in the other. The least direct gap within one spin lies at Γ. Here k is in the reciprocal axes of the conventional cell."]}, "run_times": {"relaxation_and_ground_state": ["The learned potential PET-MAD, first guess at the structure, which DFT may not use (36 atoms): 23 s on 4 vCPUs (AMD EPYC).", "r²SCAN+U single point, 5 runs (36 atoms): from 22 s (32 k-points, light settings) to 55 s (24 k-points, spin-polarised) on 4 vCPUs (AMD EPYC), summing to 3.1 min.", "r²SCAN+U single point, 19 runs (spin-polarised): from 16 s (36 atoms, 32 k-points, light settings) to 2.0 min (72 atoms, 60 k-points) on 16 vCPUs, summing to 12 min.", "r²SCAN+U search for the lowest filling of the orbitals, 2 runs (36 atoms, 12 k-points, spin-polarised, light settings): 47 to 52 s each on 4 vCPUs (AMD EPYC).", "r²SCAN+U relaxation (36 atoms, 24 k-points, spin-polarised, 6 steps): 29 s on 16 vCPUs (AMD EPYC).", "r²SCAN+U single point with band energies, 2 runs (36 atoms, 120 k-points, spin-polarised): 39 s (bands at 25 k-points) and 50 s (bands at 55 k-points) on 16 vCPUs (AMD EPYC).", "Together these used 4.2 vCPU-hours."]}}